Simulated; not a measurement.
{"formula": "Ba2MgRuO6", "space_group": "Fm-3m", "property": "optical response and colour of a metal", "method": {"name": "r²SCAN", "program": "dft", "known_error": "In our tests on 21 metals, its reflectance near 633 nm missed the measured one by 4 percentage points in the median, but by 19 to 28 in copper, TiN and AuAl₂, and in an earlier test by 38 in VN."}, "notes": ["The spectrum is that of independent particles, without local fields or spin–orbit coupling. The free electrons' damping isn't calculated, but taken as 0.1 eV. The transitions between bands are smeared by 0.1 eV, and their lifetimes, which would smooth peaks and dips, are left out.", "A reflectance is a flat surface's at normal incidence, and the colour is that of its mirror reflection in daylight. They and ε are means over polarisations. The film is free-standing and has that mean ε, and the sunlight is AM1.5G. The sphere is far smaller than the wavelength, and a value for a range is a mean over photon energy.", "These are the figures of the magnetic order that is given, and can change much with that order. The plasma energy and colour can be far off if the moments are false.", "The lowest plasmon is taken as the first energy at which ε₁ rises through zero with an ε₂ under 2, or under 5 if that zero is sharp. The strongest peak of energy loss can lie far higher.", "The remaining notes are on the crystal's structure and ground state.", "Without a U, r²SCAN can turn an insulating oxide or halide with moments into a metal.", "r²SCAN can give a metal moments that are too large, or that the real one lacks, and can choose the wrong order."], "caution": "The crystal's structure or ground state is in some doubt; see the notes after the results.", "values": {"unscreened_plasma_energy_of_free_electrons_eV": 1.43, "lowest_plasmon_eV": 0.7, "interband_onset_eV": null, "width_of_clear_window_above_plasmon_eV": 0.73, "reflectance_percent": {"450 nm": 29, "550 nm": 29, "633 nm": 33, "650 nm": 32}, "permittivity_at_633_nm": {"ε1": 9.6, "ε2": 7.5}, "interband_ε2": {"0.5 eV": 1.6, "0.75 eV": 0.22, "1 eV": 0.23, "1.25 eV": 0.83, "1.5 eV": 1.1, "2 eV": 8.2, "3 eV": 4.2, "5 eV": 1.1}, "colour_CIELAB": {"L*": 61, "a*": 6, "b*": 2, "C*": 6}, "sunlight_absorbed_by_an_opaque_piece_percent": 76, "daylight_through_a_10_nm_film_percent": 51, "absorption_of_a_small_sphere_in_water_um2_per_um3": {"400 to 700 nm": 19, "700 to 1350 nm": 1.4}, "mean_interband_ε2_from_800_to_2500_nm": 0.62}, "structure": {"cell": {"a": 8.055}, "sites": [["Ba", "8c", 0.25, 0.25, 0.25], ["Mg", "4a", 0, 0, 0], ["Ru", "4b", 0.5, 0.5, 0.5], ["O", "24e", 0.2607, 0, 0]], "relaxed_in": "r²SCAN", "starting_structure": "a calculated one from the Alexandria database"}, "ground_state": {"method": "r²SCAN", "program": "dft", "energy_above_hull_meV_per_atom": 0, "magnetic_order": "ferromagnetic"}, "notes_on_the_results": {"notes": ["With the transitions between bands, the lowest plasmon lies at 0.70 eV, where the mean ε₁ rises through zero and ε₂, with the free electrons' part, is 0.92.", "Up to 8 eV, the mean ε₂ of the transitions between bands has local peaks of 8.2 at 2.1 eV and 3.8 at 5.9 eV. It is already over 1 at 0.3 eV, the lowest energy that is looked at, so no onset is given. But it falls under 1 higher up. Counting only energies below 5 eV, it stays there longest from 3.66 eV, and that stretch ends at 4.97 eV. It stays under 1 from the plasmon up to 1.43 eV, which is a clear window of 0.73 eV.", "Between 0.5 and 5 eV, a small sphere of it in water absorbs with its most prominent peak at 3.04 eV, where its cross-section for each volume is 36 μm² per μm³ and ε is 0.90 + 3.9i. The sphere's plasmon needs ε₁ near −3.5 and a small ε₂.", "The remaining notes are on the crystal's structure and ground state.", "The Ru ions lie on a symmetry axis and, by a rough count from the net moment, may have their d level partly filled. Uniform strains that split it led to no clearly lower state, but no run started from a Jahn–Teller distortion that alternates from ion to ion. So r²SCAN could have missed a gap that needs such a distortion, or an order of the orbitals or charges.", "The ground state leaves out spin–orbit coupling, which is strong on Ru, and can change or remove the moments, and with them the order and any gap."]}, "run_times": {"this_property": ["r²SCAN single point with independent-particle optics (10 atoms, 864 k-points, 100 bands, k·p interpolation between the k-points, spin-polarised): 67 s on 4 vCPUs (AMD EPYC)."]}}